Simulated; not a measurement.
{"formula": "Zn2In2Ga", "space_group": "P4/mbm", "property": "electric field gradients and quadrupole couplings", "method": {"name": "r²SCAN", "program": "dft", "known_error": "In our tests on 74 crystals, 83 quadrupole couplings of various elements lay typically 10% from the measured ones, and within 25% four times in five, though small ones can be far off."}, "notes": ["The gradients are for atoms at rest. Vzz is the tensor's principal value of largest size. A coupling is the size of eQVzz/h, for the isotope's tabulated quadrupole moment Q (Stone, IAEA, INDC(NDS)-0833, 2021).", "Spin–orbit coupling is left out, which can move the gradients at and beside In. In our tests it moved some heavy elements' by next to nothing, and Bi's in Bi₂Se₃ by over half."], "caution": "Some of these results are doubtful; see the notes after them.", "values": {"sites": {"Zn": {"Vzz_1e21_V_per_m2": -1.44, "asymmetry": 0.28, "isotope": "67Zn", "quadrupole_coupling_size_MHz": 4.23, "highest_NQR_line_MHz": 1.25}, "In": {"Vzz_1e21_V_per_m2": 6.12, "asymmetry": 0.68, "isotope": "115In", "quadrupole_coupling_size_MHz": 114, "highest_NQR_line_MHz": 18.3}, "Ga": {"Vzz_1e21_V_per_m2": 7.06, "asymmetry": 0.0, "Vzz_axis": "along c", "isotope": "69Ga", "quadrupole_coupling_size_MHz": 29.2, "highest_NQR_line_MHz": 14.6}}}, "structure": {"cell": {"a": 6.883, "c": 4.273}, "sites": [["Zn", "4g", 0.131, 0.631, 0], ["In", "4h", 0.3259, 0.8259, 0.5], ["Ga", "2a", 0, 0, 0]], "relaxed_in": "r²SCAN", "starting_structure": "a calculated one from the Alexandria database"}, "ground_state": {"method": "r²SCAN", "program": "dft", "energy_above_hull_meV_per_atom": 113, "magnetic_order": "none"}, "notes_on_the_results": {"notes": ["By Löwdin's projections, Ga's p orbital along the axis of Vzz holds 0.58 electrons, and the two across it 0.87 each on average. These counts move charge from anions to cations, so they compare only between sites with like neighbours, and to about 0.03 electron. In our tests such counts followed large changes of a gradient, but not always those of about 10%.", "At Zn and In, a coarser mesh of k-points may change the gradient by up to a quarter, or by 0.04 × 10²¹ V/m² where it is small."]}, "run_times": {"this_property": ["r²SCAN single point with electric field gradients (10 atoms, 1,944 k-points): 19 s on 16 vCPUs (AMD EPYC).", "r²SCAN single point with electric field gradients (10 atoms, 900 k-points): 48 s on 4 vCPUs (Intel Xeon).", "r²SCAN single point (10 atoms, 400 k-points): 36 s on 4 vCPUs (Intel Xeon).", "Together these used 11 vCPU-minutes."]}}